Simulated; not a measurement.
{"formula": "CdGeAs2", "space_group": "I-42d", "property": "point defect", "of": {"defect": "Li on Cd's site"}, "method": {"name": "DD-RSH-CAM supercell at one k-point, with the atoms held where r²SCAN+rVV10 left them after a search in PBEsol, and corrected for its size", "program": "VASP 6.6.1, with our DFT code for the band gap and the permittivities, and pydefect 0.10.1 for the correction", "known_error": "Four deep acceptors' levels were 0.4 to 1.2 eV deeper than measured."}, "notes": ["Those differ slightly, which adds to the error of any difference between the runs, and can by itself fail a check.", "Only the nearest neighbours are listed, so longer bonds may be left out.", "A shallow level's depth isn't the hybrid's own, since the model takes its mass and permittivity from the study in r²SCAN."], "caution": "Some of these results are doubtful; see the notes after them.", "values": {"host_band_gap_eV": 0.59, "stable_charges": [0, -1], "transition_levels": [{"charges": "0/-1", "above_valence_band_eV": 0.01, "below_conduction_band_eV": 0.58, "kind": "shallow acceptor"}]}, "structure": {"cell": {"a": 5.957, "c": 11.236}, "sites": [["Cd", "4a", 0, 0, 0], ["Ge", "4b", 0, 0, 0.5], ["As", "8d", 0.2784, 0.25, 0.125]], "relaxed_in": "r²SCAN+rVV10", "starting_structure": "a calculated one from the Materials Project"}, "ground_state": {"method": "r²SCAN+rVV10", "program": "our DFT code", "energy_above_hull_meV_per_atom": 0, "magnetic_order": "none"}, "notes_on_the_results": {"notes": ["Charges from +1 to −1 were calculated, in a supercell of 48 atoms whose images lie 11.0 Å apart. There, at one mean-value k-point, away from Γ, VASP relaxed six defect structures with PBEsol, and then, with r²SCAN+rVV10, the best at each charge that the defect held. A relaxation stops, often at its first step in the second functional, once it is predicted to gain under 4 meV more in the first or 8 meV in the second, and that gain is counted. One that runs out of steps may have up to 50 meV left. The size correction (after Kumagai and Oba) uses a static permittivity of 15.2 to 15.7 by axis, from our DFT code's perturbation theory with r²SCAN. That functional gives this crystal a direct gap of only 0.18 eV, so the permittivity is a rough one, from a coarse k-mesh that avoids the points of high symmetry.", "VASP then ran DD-RSH-CAM on two of the defect's structures and on the perfect cell, with the atoms held. Those are the states that were stable in r²SCAN or might become so, and the hybrid hasn't tested any other charge. The valence-band top is the perfect cell's highest level, moved by r²SCAN's step from its k-point to the true top, and the gap of 0.6 eV is DD-RSH-CAM's by our DFT code. DD-RSH-CAM's share of exact exchange falls from 100% at short range to 7% at long range, which is the inverse of the crystal's electronic permittivity, and is half way between at 0.4 Å.", "As the Fermi level rises through the gap, the defect's charge goes from 0 to −1. (0/−1) is shallow: no deeper state of its hole was found, and a hydrogen-like model with a calculated band mass of 0.23 free-electron masses binds it by roughly 0.013 eV. No positive state was found to be stable in the gap.", "Counting from the valence-band top, the study from r²SCAN+rVV10's energies, in HSE06's gap of 0.5 eV, has (0/−1) shallow, about 0.013 eV from the valence-band top by a hydrogen-like model.", "At a charge of −1, it has 4 As at 2.50 Å, where Cd had 4 As at 2.63 Å.", "In DD-RSH-CAM some of the charge is in a band at a charge of 0, so that state is left out.", "These further numbers aren't settled. A state at a charge of 0 isn't counted, since some of the charge is in a band. If it is counted, then by DD-RSH-CAM's own states, at 0 and −1, (0/−1) lies 0.14 eV inside the valence band. The energy of so spread a hole depends on the cell. At its one k-point, the perfect crystal's highest filled level lies 0.42 eV below the valence-band top, and the hole gains up to 0.12 eV by exchange with itself.", "The remaining notes are on the crystal's structure and ground state.", "In r²SCAN+rVV10, a gap as narrow as this crystal's is often half the real one, or less."]}, "run_times": {"this_property": ["Our DFT code, r²SCAN DFPT permittivity and Born charges with their ground state (8 atoms, 200 k-points, further k-points of its own for the field's response): 86 s on 16 vCPUs (AMD EPYC).", "Our DFT code, RPA@r²SCAN dielectric matrix at one q-point with its ground state (8 atoms, 4 k-points, 832 empty bands, 150 eV screening cutoff): 15 s on 16 vCPUs (AMD EPYC).", "Our DFT code, DD-RSH-CAM single point (8 atoms, 75 k-points): 41 s on 16 vCPUs (AMD EPYC).", "Our DFT code, DD-RSH-CAM's screened stand-in single point with band energies (8 atoms, 75 k-points, bands at 3 k-points): 56 s on 16 vCPUs (AMD EPYC).", "Our DFT code, r²SCAN single point, 2 runs (8 atoms): 5 s (75 k-points) and 8 s (200 k-points) on 4 vCPUs (AMD EPYC).", "Our DFT code, r²SCAN single point with band energies, 4 runs (8 atoms): from 6 s (147 k-points, bands at 3 k-points) to 13 s (5×5×5 k-mesh, bands at 4 k-points) on 4 vCPUs (AMD EPYC), summing to 39 s.", "Our DFT code, HSE06 single point (8 atoms, 75 k-points): 23 s on 16 vCPUs (AMD EPYC).", "Our DFT code, HSE06 single point with band energies (8 atoms, 75 k-points, bands at 3 k-points): 57 s on 16 vCPUs (AMD EPYC).", "Our DFT code, r²SCAN DFPT permittivity and Born charges with their ground state (8 atoms, 75 k-points): 13 min on 4 vCPUs (AMD EPYC).", "Our DFT code, r²SCAN DFPT Γ-point phonons with their ground state (8 atoms, 75 k-points): 9.9 min on 16 vCPUs (AMD EPYC).", "pydefect, finite-size charge corrections, 6 runs: 2 s each on 4 vCPUs, summing to 12 s.", "Its runs, timed or not, include those on the perfect crystal, and the semilocal search for the defect's structures."]}}